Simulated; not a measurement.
{"material": "amorphous Hf₀.₉Ti₀.₁O₂ on Ga₂AsSb", "family": "amorphous insulators on silicon, germanium and other cubic channels", "design": {"channel": "Ga2AsSb", "host": "Hf", "guest": "Ti", "share": 0.1, "nitrogen": 0}, "what": "one periodic stack of amorphous Hf₀.₉Ti₀.₁O₂ and Ga₂AsSb(001), with two interfaces", "formula": "Ga48Hf42Ti5As20O106Sb20", "method": "A stack is periodic, with two abrupt interfaces on Ga₂AsSb(001), and has no native oxide, interlayer, hydrogen or fixed charge. Both of the channel's faces end in Ga. The insulator has just enough extra anions to take the electrons of the faces' cut bonds. The channel is an unstrained, ordered cell of eight atoms, and not a random alloy. The insulator was melted and quenched between the faces by the learned potential PET-MAD, with every mass set to 25 u, under restraints that keep the channel whole, its back bonds free of anions, the anions apart and the film unpolarised. Then r²SCAN relaxed it for up to about eight steps at one k-point, with the channel's inner planes held, and lined up the two sides by the potentials at their atoms. The insulator's edges are medians over 6 cells of the glass alone, which PET-MAD quenched and r²SCAN relaxed. They are from PBE0 with 1/ε∞ of exact exchange, in one snapshot of PET-MAD's zero-point and 300 K vibrations. The channel's edges are HSE06's at r²SCAN's lattice, with the valence edge raised as spin–orbit coupling raises r²SCAN's. The code is our DFT code, but for the channel's lattice and spin–orbit shift and the glass's ε∞, which are VASP's.", "check_against_measurements": {"summary": "This method failed its check, against internal photoemission from one group on 12 channels and photoemission from seven groups on silicon. Between channels, a change in the insulator's conduction edge over the channel's valence edge was 0.68 eV off (root mean square), where 0.5 was allowed and predicting no change gives 0.70. A change of insulator was 0.69 eV off for electrons, against 0.64, and 0.87 for holes, against 0.92. Without silica, both were about twice as far off as predicting no change. Against internal photoemission, the conduction edges of insulators other than silica lay 0.5 eV too low on silicon, on average, and 0.5 eV too high on germanium. Barriers for holes were 0.7 eV too high on average, and Al₂O₃'s and HfO₂'s on silicon 0.9 to 2.3 eV too high. Nine of the alloy channels weren't compared, SiGe among them. The channel's gap, which the barrier for electrons subtracts, is unchecked, as are the density, the permittivity and the bonds.", "properties": {}}, "caveats": ["The potential feels no long-range field, and it sets where the ions near the interface end up, and so the interface's dipole. Melting eight pairs again in r²SCAN moved their mean barriers by up to 0.7 eV, and the standard errors leave that out.", "A stack has a gap if r²SCAN gives it over 0.3 eV at its one k-point. The others are averaged in, and the mean is unsound if they are the majority.", "By our own rule, a cell is partly crystallised if its cations' strongest Bragg peak is over half a perfect crystal's. Glassy ones have 0.15 to 0.4 of it, and some lie between.", "The hybrid's gaps of these glasses can miss those of real films by about 2 eV either way. Silica's is 9.9 eV against a measured 8.9 (Afanas'ev and Stesmans, 2000)."], "this_stack": {"electron_barrier_ev": 2.381, "hole_barrier_ev": 3.036, "r2scan_gap_at_one_k_point_ev": 1.298}, "mean_of_all_stacks": {"electron_barrier_ev": 2.221, "hole_barrier_ev": 3.198, "percent_with_a_gap": 100.0}, "partly_crystallised": false, "strongest_bragg_peak_of_the_cations": 0.215, "mean_atom_of_the_channel_faces": {"bonds_to_insulator_anions": 2.0, "bonds_to_insulator_cations": 0.062, "bonds_along_the_face": 0.0, "share_with_under_four_bonds": 0.0}, "largest_force_left_ev_angstrom": 0.144, "quench_ps": 13.8, "structure_from_learned_potential": {"lattice_angstrom": [[11.814, 0.0, 0.0], [0.0, 11.814, 0.0], [0.0, 0.0, 31.28]], "sites_fractional": [["Ga", 0.9899, 0.9698, 0.4851], ["Ga", 0.2581, 0.2614, 0.4741], ["Ga", 0.9882, 0.4576, 0.4665], ["Ga", 0.2896, 0.7828, 0.474], ["Ga", 0.4979, 0.9659, 0.4628], ["Ga", 0.7632, 0.2822, 0.4773], ["Ga", 0.488, 0.4496, 0.4777], ["Ga", 0.7666, 0.7841, 0.4694], ["As", 0.1289, 0.3625, 0.4228], ["Sb", 0.3735, 0.1197, 0.4265], ["As", 0.1305, 0.8762, 0.431], ["Sb", 0.3811, 0.613, 0.4316], ["As", 0.6279, 0.3715, 0.4251], ["Sb", 0.8736, 0.1182, 0.4341], ["As", 0.6325, 0.8686, 0.417], ["Sb", 0.8745, 0.6207, 0.4271], ["Ga", 0.0031, 0.2378, 0.3796], ["Ga", 0.2363, 0.9987, 0.3791], ["Ga", 0.0123, 0.7493, 0.3809], ["Ga", 0.2427, 0.5026, 0.3791], ["Ga", 0.5107, 0.2475, 0.379], ["Ga", 0.7468, 0.008, 0.3776], ["Ga", 0.5052, 0.7376, 0.3779], ["Ga", 0.7378, 0.5015, 0.3782], ["As", 0.125, 0.125, 0.3305], ["Sb", 0.375, 0.375, 0.3305], ["As", 0.125, 0.625, 0.3305], ["Sb", 0.375, 0.875, 0.3305], ["As", 0.625, 0.125, 0.3305], ["Sb", 0.875, 0.375, 0.3305], ["As", 0.625, 0.625, 0.3305], ["Sb", 0.875, 0.875, 0.3305], ["Ga", 0.0087, 0.0, 0.2833], ["Ga", 0.2413, 0.25, 0.2833], ["Ga", 0.0087, 0.5, 0.2833], ["Ga", 0.2413, 0.75, 0.2833], ["Ga", 0.5087, 0.0, 0.2833], ["Ga", 0.7413, 0.25, 0.2833], ["Ga", 0.5087, 0.5, 0.2833], ["Ga", 0.7413, 0.75, 0.2833], ["As", 0.125, 0.375, 0.236], ["Sb", 0.375, 0.125, 0.236], ["As", 0.125, 0.875, 0.236], ["Sb", 0.375, 0.625, 0.236], ["As", 0.625, 0.375, 0.236], ["Sb", 0.875, 0.125, 0.236], ["As", 0.625, 0.875, 0.236], ["Sb", 0.875, 0.625, 0.236], ["Ga", 0.0087, 0.25, 0.1888], ["Ga", 0.2413, 0.0, 0.1888], ["Ga", 0.0087, 0.75, 0.1888], ["Ga", 0.2413, 0.5, 0.1888], ["Ga", 0.5087, 0.25, 0.1888], ["Ga", 0.7413, 0.0, 0.1888], ["Ga", 0.5087, 0.75, 0.1888], ["Ga", 0.7413, 0.5, 0.1888], ["As", 0.125, 0.125, 0.1416], ["Sb", 0.375, 0.375, 0.1416], ["As", 0.125, 0.625, 0.1416], ["Sb", 0.375, 0.875, 0.1416], ["As", 0.625, 0.125, 0.1416], ["Sb", 0.875, 0.375, 0.1416], ["As", 0.625, 0.625, 0.1416], ["Sb", 0.875, 0.875, 0.1416], ["Ga", 0.0021, 0.0069, 0.0946], ["Ga", 0.2435, 0.2477, 0.0964], ["Ga", 0.0047, 0.5051, 0.0921], ["Ga", 0.2391, 0.7465, 0.0928], ["Ga", 0.5109, 0.0027, 0.0963], ["Ga", 0.7327, 0.2613, 0.0907], ["Ga", 0.5086, 0.5052, 0.0919], ["Ga", 0.7459, 0.7434, 0.0912], ["As", 0.1245, 0.367, 0.0516], ["Sb", 0.3924, 0.14, 0.0502], ["As", 0.1195, 0.8805, 0.0497], ["Sb", 0.3722, 0.6238, 0.0415], ["As", 0.6196, 0.3915, 0.0397], ["Sb", 0.8697, 0.1325, 0.0448], ["As", 0.6154, 0.8749, 0.0486], ["Sb", 0.8823, 0.6291, 0.0377], ["Ga", 0.0341, 0.2277, 0.0016], ["Ga", 0.2487, 0.0085, 0.0139], ["Ga", 0.9913, 0.7975, 0.9946], ["Ga", 0.2499, 0.4652, 0.0016], ["Ga", 0.4895, 0.2739, 0.9907], ["Ga", 0.7489, 0.981, 0.0048], ["Ga", 0.4604, 0.8003, 0.0009], ["Ga", 0.7387, 0.5133, 0.9873], ["O", 0.9387, 0.8769, 0.8492], ["Hf", 0.6485, 0.1671, 0.6811], ["Hf", 0.2105, 0.7846, 0.7576], ["O", 0.5801, 0.8231, 0.6724], ["Ti", 0.5288, 0.9412, 0.6322], ["Hf", 0.3962, 0.2385, 0.6459], ["Hf", 0.0066, 0.9502, 0.796], ["O", 0.816, 0.2138, 0.8959], ["O", 0.2221, 0.7004, 0.6074], ["O", 0.6971, 0.5329, 0.6985], ["Hf", 0.3758, 0.0538, 0.744], ["O", 0.4512, 0.9389, 0.5744], ["O", 0.1481, 0.8407, 0.8139], ["O", 0.7535, 0.6929, 0.6073], ["O", 0.2817, 0.9317, 0.7128], ["Hf", 0.9104, 0.3507, 0.9102], ["O", 0.4675, 0.6175, 0.6927], ["O", 0.0444, 0.0534, 0.5298], ["O", 0.898, 0.5454, 0.7622], ["O", 0.1543, 0.1229, 0.9876], ["Hf", 0.8663, 0.7488, 0.5594], ["O", 0.0747, 0.4762, 0.8073], ["Hf", 0.3092, 0.3657, 0.5591], ["O", 0.637, 0.7667, 0.765], ["Ti", 0.4003, 0.5085, 0.8608], ["Hf", 0.9381, 0.8257, 0.7047], ["O", 0.8781, 0.3787, 0.4986], ["Hf", 0.4981, 0.8475, 0.7967], ["O", 0.8525, 0.8834, 0.7664], ["O", 0.6304, 0.2068, 0.8454], ["O", 0.4174, 0.8594, 0.4955], ["O", 0.0, 0.313, 0.7531], ["O", 0.6571, 0.9285, 0.5912], ["O", 0.6523, 0.5171, 0.7949], ["O", 0.0193, 0.8235, 0.9353], ["O", 0.5224, 0.1416, 0.7278], ["O", 0.8951, 0.8424, 0.5006], ["O", 0.7306, 0.0876, 0.7361], ["O", 0.3897, 0.8434, 0.6387], ["O", 0.4735, 0.0844, 0.6463], ["O", 0.0528, 0.3086, 0.6647], ["O", 0.3078, 0.5243, 0.5357], ["Hf", 0.8614, 0.9161, 0.9198], ["O", 0.2352, 0.2183, 0.8774], ["Hf", 0.6859, 0.8994, 0.7216], ["O", 0.1842, 0.4693, 0.5961], ["O", 0.779, 0.0097, 0.8666], ["O", 0.2048, 0.2468, 0.531], ["Hf", 0.41, 0.3324, 0.7992], ["O", 0.9176, 0.0969, 0.7989], ["O", 0.9682, 0.0483, 0.9114], ["Hf", 0.1454, 0.0048, 0.6809], ["O", 0.6947, 0.1636, 0.6141], ["O", 0.5708, 0.4836, 0.5258], ["Hf", 0.757, 0.8537, 0.8295], ["O", 0.4985, 0.9205, 0.7342], ["O", 0.3446, 0.9044, 0.9848], ["O", 0.285, 0.1693, 0.6992], ["O", 0.3683, 0.957, 0.8036], ["Hf", 0.882, 0.1922, 0.7453], ["O", 0.5909, 0.7995, 0.8477], ["O", 0.8091, 0.2438, 0.6863], ["O", 0.0027, 0.2578, 0.8582], ["O", 0.8211, 0.4416, 0.8556], ["O", 0.157, 0.5488, 0.9673], ["O", 0.1554, 0.0619, 0.6227], ["Hf", 0.5397, 0.4824, 0.6709], ["O", 0.0372, 0.1105, 0.7154], ["O", 0.5753, 0.2229, 0.947], ["O", 0.661, 0.6096, 0.9522], ["Hf", 0.6794, 0.3731, 0.8239], ["O", 0.5012, 0.7212, 0.5648], ["O", 0.08, 0.8551, 0.6614], ["Hf", 0.3958, 0.9559, 0.9231], ["O", 0.2366, 0.7519, 0.5294], ["O", 0.5221, 0.0207, 0.8923], ["Hf", 0.1449, 0.585, 0.9074], ["Hf", 0.0864, 0.1572, 0.5757], ["O", 0.2507, 0.2694, 0.6141], ["Hf", 0.3565, 0.7957, 0.5768], ["Hf", 0.0615, 0.4991, 0.7421], ["Hf", 0.6073, 0.7149, 0.9084], ["O", 0.4878, 0.6163, 0.8816], ["O", 0.2514, 0.4652, 0.8828], ["O", 0.8134, 0.6858, 0.8166], ["Hf", 0.1514, 0.2328, 0.74], ["O", 0.9274, 0.1293, 0.6121], ["O", 0.6668, 0.2387, 0.5198], ["Hf", 0.9337, 0.5639, 0.8323], ["O", 0.1103, 0.6542, 0.7567], ["Hf", 0.9168, 0.4646, 0.5591], ["Hf", 0.1363, 0.3543, 0.8474], ["Hf", 0.8051, 0.0089, 0.6201], ["Hf", 0.2566, 0.0765, 0.8346], ["O", 0.0547, 0.2864, 0.9461], ["Hf", 0.6337, 0.6047, 0.5611], ["O", 0.7616, 0.7918, 0.8951], ["O", 0.897, 0.4796, 0.6303], ["O", 0.0319, 0.6732, 0.8666], ["O", 0.8861, 0.8906, 0.5898], ["O", 0.0912, 0.0405, 0.8432], ["Hf", 0.8115, 0.6092, 0.6567], ["O", 0.8586, 0.8793, 0.9851], ["O", 0.6055, 0.9902, 0.5058], ["O", 0.0548, 0.5053, 0.5174], ["O", 0.5583, 0.3213, 0.774], ["O", 0.1159, 0.5486, 0.6774], ["O", 0.3598, 0.4988, 0.8066], ["O", 0.5608, 0.3059, 0.6634], ["O", 0.248, 0.7251, 0.6941], ["Ti", 0.1352, 0.6994, 0.6566], ["O", 0.3308, 0.3412, 0.9717], ["O", 0.8287, 0.419, 0.9563], ["O", 0.3703, 0.4051, 0.6649], ["Hf", 0.6512, 0.1256, 0.904], ["O", 0.4566, 0.2978, 0.5856], ["O", 0.379, 0.7495, 0.765], ["Ti", 0.5808, 0.8829, 0.5428], ["O", 0.6629, 0.0025, 0.6657], ["O", 0.3486, 0.1056, 0.9451], ["O", 0.2277, 0.7276, 0.8988], ["O", 0.0257, 0.4659, 0.8863], ["O", 0.6919, 0.7634, 0.5242], ["O", 0.783, 0.7409, 0.7069], ["O", 0.1955, 0.3936, 0.7246], ["O", 0.6353, 0.9703, 0.7958], ["O", 0.5051, 0.8143, 0.9428], ["Hf", 0.1912, 0.4053, 0.6562], ["O", 0.763, 0.2678, 0.7835], ["Ti", 0.9213, 0.1168, 0.8644], ["Hf", 0.6188, 0.1454, 0.7842], ["O", 0.3819, 0.3433, 0.4967], ["Hf", 0.1663, 0.5995, 0.5539], ["O", 0.2644, 0.9517, 0.8831], ["O", 0.2099, 0.085, 0.7716], ["O", 0.9623, 0.6843, 0.6699], ["O", 0.5987, 0.5133, 0.6141], ["O", 0.7283, 0.0154, 0.9477], ["Hf", 0.6365, 0.2889, 0.5762], ["Hf", 0.2331, 0.2214, 0.9419], ["O", 0.0712, 0.8901, 0.7395], ["O", 0.228, 0.2902, 0.7982], ["O", 0.9954, 0.6474, 0.574], ["O", 0.4144, 0.1594, 0.8008], ["Hf", 0.7365, 0.6223, 0.7596], ["O", 0.7985, 0.5785, 0.5408], ["O", 0.7853, 0.3602, 0.5838], ["Hf", 0.9052, 0.2967, 0.6333], ["Hf", 0.1138, 0.8371, 0.878], ["Hf", 0.4242, 0.7755, 0.698], ["O", 0.0038, 0.313, 0.578], ["O", 0.8557, 0.9481, 0.6785], ["O", 0.491, 0.3817, 0.8535]]}, "structure_after_r2scan": {"lattice_angstrom": [[11.814, 0.0, 0.0], [0.0, 11.814, 0.0], [0.0, 0.0, 31.28]], "sites_fractional": [["Ga", 0.9881, 0.9673, 0.4861], ["Ga", 0.2527, 0.2597, 0.4743], ["Ga", 0.986, 0.4571, 0.4637], ["Ga", 0.2891, 0.7811, 0.4743], ["Ga", 0.4965, 0.9644, 0.4622], ["Ga", 0.7621, 0.2785, 0.4755], ["Ga", 0.487, 0.4422, 0.4792], ["Ga", 0.7625, 0.7838, 0.4695], ["As", 0.1281, 0.361, 0.4216], ["Sb", 0.3722, 0.1195, 0.4275], ["As", 0.1305, 0.8755, 0.4315], ["Sb", 0.3816, 0.6102, 0.4331], ["As", 0.6267, 0.371, 0.4246], ["Sb", 0.8746, 0.1156, 0.4343], ["As", 0.6316, 0.8686, 0.4164], ["Sb", 0.8724, 0.6224, 0.427], ["Ga", 0.0022, 0.2358, 0.379], ["Ga", 0.2364, 0.9988, 0.3791], ["Ga", 0.012, 0.7493, 0.3808], ["Ga", 0.243, 0.5023, 0.3792], ["Ga", 0.509, 0.2464, 0.3789], ["Ga", 0.7472, 0.0081, 0.3774], ["Ga", 0.5035, 0.7354, 0.3782], ["Ga", 0.7371, 0.502, 0.378], ["As", 0.125, 0.125, 0.3305], ["Sb", 0.375, 0.375, 0.3305], ["As", 0.125, 0.625, 0.3305], ["Sb", 0.375, 0.875, 0.3305], ["As", 0.625, 0.125, 0.3305], ["Sb", 0.875, 0.375, 0.3305], ["As", 0.625, 0.625, 0.3305], ["Sb", 0.875, 0.875, 0.3305], ["Ga", 0.0087, 0.0, 0.2833], ["Ga", 0.2413, 0.25, 0.2833], ["Ga", 0.0087, 0.5, 0.2833], ["Ga", 0.2413, 0.75, 0.2833], ["Ga", 0.5087, 0.0, 0.2833], ["Ga", 0.7413, 0.25, 0.2833], ["Ga", 0.5087, 0.5, 0.2833], ["Ga", 0.7413, 0.75, 0.2833], ["As", 0.125, 0.375, 0.236], ["Sb", 0.375, 0.125, 0.236], ["As", 0.125, 0.875, 0.236], ["Sb", 0.375, 0.625, 0.236], ["As", 0.625, 0.375, 0.236], ["Sb", 0.875, 0.125, 0.236], ["As", 0.625, 0.875, 0.236], ["Sb", 0.875, 0.625, 0.236], ["Ga", 0.0087, 0.25, 0.1888], ["Ga", 0.2413, 0.0, 0.1888], ["Ga", 0.0087, 0.75, 0.1888], ["Ga", 0.2413, 0.5, 0.1888], ["Ga", 0.5087, 0.25, 0.1888], ["Ga", 0.7413, 0.0, 0.1888], ["Ga", 0.5087, 0.75, 0.1888], ["Ga", 0.7413, 0.5, 0.1888], ["As", 0.125, 0.125, 0.1416], ["Sb", 0.375, 0.375, 0.1416], ["As", 0.125, 0.625, 0.1416], ["Sb", 0.375, 0.875, 0.1416], ["As", 0.625, 0.125, 0.1416], ["Sb", 0.875, 0.375, 0.1416], ["As", 0.625, 0.625, 0.1416], ["Sb", 0.875, 0.875, 0.1416], ["Ga", 0.0002, 0.009, 0.0947], ["Ga", 0.2421, 0.2497, 0.0964], ["Ga", 0.003, 0.507, 0.0921], ["Ga", 0.2375, 0.7474, 0.0928], ["Ga", 0.5102, 0.0041, 0.096], ["Ga", 0.7312, 0.2624, 0.0906], ["Ga", 0.5075, 0.5065, 0.0918], ["Ga", 0.745, 0.7444, 0.091], ["As", 0.1214, 0.3676, 0.0511], ["Sb", 0.39, 0.1419, 0.0497], ["As", 0.1169, 0.8822, 0.0494], ["Sb", 0.3684, 0.6233, 0.0413], ["As", 0.6168, 0.3913, 0.0392], ["Sb", 0.8678, 0.1336, 0.0439], ["As", 0.6133, 0.875, 0.0479], ["Sb", 0.8821, 0.6316, 0.0367], ["Ga", 0.0317, 0.2299, 0.0009], ["Ga", 0.2444, 0.0127, 0.0141], ["Ga", 0.99, 0.8025, 0.9931], ["Ga", 0.2459, 0.466, 0.0011], ["Ga", 0.4808, 0.2773, 0.9904], ["Ga", 0.748, 0.9809, 0.0041], ["Ga", 0.4554, 0.8009, 0.002], ["Ga", 0.7371, 0.514, 0.9879], ["O", 0.9262, 0.8731, 0.8517], ["Hf", 0.6423, 0.171, 0.6819], ["Hf", 0.1944, 0.7894, 0.7524], ["O", 0.5767, 0.8225, 0.6726], ["Ti", 0.5227, 0.9404, 0.6327], ["Hf", 0.3829, 0.2354, 0.646], ["Hf", 0.9934, 0.9433, 0.7976], ["O", 0.7995, 0.2249, 0.8928], ["O", 0.2132, 0.6938, 0.6076], ["O", 0.6821, 0.525, 0.699], ["Hf", 0.3681, 0.0518, 0.745], ["O", 0.4449, 0.9301, 0.5747], ["O", 0.1298, 0.817, 0.8106], ["O", 0.7403, 0.6845, 0.6054], ["O", 0.2656, 0.93, 0.7143], ["Hf", 0.9067, 0.3527, 0.9095], ["O", 0.461, 0.6119, 0.6933], ["O", 0.0416, 0.0494, 0.5313], ["O", 0.883, 0.5383, 0.7617], ["O", 0.1503, 0.1257, 0.9863], ["Hf", 0.8607, 0.7413, 0.5582], ["O", 0.073, 0.4938, 0.8038], ["Hf", 0.3007, 0.362, 0.5599], ["O", 0.6174, 0.7559, 0.7616], ["Ti", 0.3945, 0.5074, 0.8603], ["Hf", 0.9348, 0.8011, 0.7084], ["O", 0.875, 0.3788, 0.4953], ["Hf", 0.4867, 0.8405, 0.7958], ["O", 0.8399, 0.8761, 0.7694], ["O", 0.6167, 0.2003, 0.846], ["O", 0.4183, 0.8564, 0.4944], ["O", 0.9935, 0.3175, 0.7546], ["O", 0.6507, 0.9325, 0.5915], ["O", 0.6431, 0.5067, 0.7977], ["O", 0.0199, 0.8349, 0.934], ["O", 0.5176, 0.1315, 0.7302], ["O", 0.8906, 0.841, 0.5015], ["O", 0.7291, 0.0873, 0.7366], ["O", 0.3857, 0.837, 0.6397], ["O", 0.4649, 0.0815, 0.6459], ["O", 0.0263, 0.3049, 0.659], ["O", 0.3083, 0.5231, 0.539], ["Hf", 0.8586, 0.9195, 0.9177], ["O", 0.2233, 0.2188, 0.8745], ["Hf", 0.683, 0.8943, 0.7217], ["O", 0.1654, 0.4616, 0.5926], ["O", 0.7677, 0.013, 0.8644], ["O", 0.1963, 0.2455, 0.5304], ["Hf", 0.4081, 0.3298, 0.7999], ["O", 0.9185, 0.0953, 0.7989], ["O", 0.9546, 0.0605, 0.9077], ["Hf", 0.128, 0.0015, 0.6829], ["O", 0.6901, 0.194, 0.6178], ["O", 0.5712, 0.4594, 0.5301], ["Hf", 0.7459, 0.8494, 0.8303], ["O", 0.4855, 0.9157, 0.7341], ["O", 0.3412, 0.9064, 0.9859], ["O", 0.2769, 0.1684, 0.7001], ["O", 0.36, 0.9546, 0.8033], ["Hf", 0.8782, 0.1938, 0.7445], ["O", 0.5812, 0.7924, 0.8467], ["O", 0.7998, 0.25, 0.6888], ["O", 0.9949, 0.259, 0.8551], ["O", 0.8162, 0.4433, 0.856], ["O", 0.1533, 0.5473, 0.9659], ["O", 0.1393, 0.0556, 0.6247], ["Hf", 0.5243, 0.4755, 0.6696], ["O", 0.0272, 0.118, 0.7157], ["O", 0.5655, 0.2243, 0.9466], ["O", 0.6584, 0.6096, 0.9526], ["Hf", 0.6772, 0.3638, 0.8268], ["O", 0.4958, 0.7112, 0.5649], ["O", 0.0731, 0.8451, 0.6648], ["Hf", 0.3903, 0.9521, 0.9242], ["O", 0.2343, 0.7499, 0.5294], ["O", 0.5173, 0.0158, 0.8936], ["Hf", 0.1379, 0.5823, 0.9062], ["Hf", 0.0784, 0.1562, 0.5771], ["O", 0.2344, 0.2591, 0.6128], ["Hf", 0.3524, 0.7863, 0.5782], ["Hf", 0.0441, 0.4999, 0.7397], ["Hf", 0.6012, 0.7132, 0.9092], ["O", 0.4844, 0.6095, 0.8837], ["O", 0.2431, 0.4639, 0.8794], ["O", 0.8, 0.6816, 0.8163], ["Hf", 0.1457, 0.2346, 0.7408], ["O", 0.9131, 0.1192, 0.612], ["O", 0.6596, 0.2315, 0.5158], ["Hf", 0.9238, 0.5659, 0.8317], ["O", 0.0617, 0.679, 0.7403], ["Hf", 0.9134, 0.4613, 0.5563], ["Hf", 0.1283, 0.3577, 0.8439], ["Hf", 0.8025, 0.9933, 0.6232], ["Hf", 0.2535, 0.0702, 0.8361], ["O", 0.0495, 0.2883, 0.9449], ["Hf", 0.6299, 0.5992, 0.5614], ["O", 0.7507, 0.7968, 0.8962], ["O", 0.8755, 0.4723, 0.6284], ["O", 0.0181, 0.6713, 0.8688], ["O", 0.8807, 0.8758, 0.5931], ["O", 0.0954, 0.0126, 0.8442], ["Hf", 0.7959, 0.601, 0.6557], ["O", 0.8561, 0.88, 0.9831], ["O", 0.6017, 0.9878, 0.5063], ["O", 0.0541, 0.5028, 0.5143], ["O", 0.5573, 0.3122, 0.7757], ["O", 0.0978, 0.543, 0.6742], ["O", 0.368, 0.5005, 0.8048], ["O", 0.5343, 0.3017, 0.6733], ["O", 0.2456, 0.715, 0.6933], ["Ti", 0.1265, 0.6919, 0.657], ["O", 0.3267, 0.3428, 0.9704], ["O", 0.8264, 0.4215, 0.9554], ["O", 0.3519, 0.4062, 0.6576], ["Hf", 0.641, 0.1248, 0.9049], ["O", 0.447, 0.29, 0.5863], ["O", 0.361, 0.7495, 0.7644], ["Ti", 0.5752, 0.8809, 0.5426], ["O", 0.6578, 0.0059, 0.6661], ["O", 0.3385, 0.105, 0.9421], ["O", 0.2238, 0.7201, 0.895], ["O", 0.021, 0.4634, 0.8832], ["O", 0.6846, 0.761, 0.5236], ["O", 0.7755, 0.7288, 0.7092], ["O", 0.1779, 0.3928, 0.72], ["O", 0.6275, 0.9607, 0.7937], ["O", 0.4996, 0.8114, 0.9438], ["Hf", 0.1655, 0.3959, 0.6522], ["O", 0.7625, 0.2602, 0.7877], ["Ti", 0.8993, 0.1264, 0.862], ["Hf", 0.6163, 0.1383, 0.7848], ["O", 0.3757, 0.3413, 0.4977], ["Hf", 0.1613, 0.5966, 0.5524], ["O", 0.266, 0.9402, 0.8824], ["O", 0.2017, 0.0907, 0.7741], ["O", 0.9446, 0.6806, 0.6632], ["O", 0.5937, 0.5036, 0.6141], ["O", 0.7271, 0.02, 0.9471], ["Hf", 0.6229, 0.3011, 0.5685], ["Hf", 0.2276, 0.2242, 0.9398], ["O", 0.0566, 0.9039, 0.7395], ["O", 0.225, 0.3056, 0.7949], ["O", 0.9884, 0.6388, 0.5714], ["O", 0.4029, 0.1576, 0.8012], ["Hf", 0.7186, 0.6116, 0.7594], ["O", 0.7921, 0.5767, 0.538], ["O", 0.7754, 0.3625, 0.5758], ["Hf", 0.8717, 0.2874, 0.6277], ["Hf", 0.1103, 0.8342, 0.8758], ["Hf", 0.4192, 0.7692, 0.6988], ["O", 0.9857, 0.3045, 0.5753], ["O", 0.8458, 0.929, 0.6817], ["O", 0.4763, 0.3745, 0.856]]}, "definitions": "The barrier for holes is the channel's valence edge less the insulator's, and that for electrons is the insulator's conduction edge less the channel's. By our own rule, the glass's valence edge passes over one filled level for every 20 anions, which in oxides usually puts it 0.2 to 0.7 eV under the highest, and with nitrogen can put it further. Its conduction edge passes over up to as many empty levels that are spread over fewer than ten atoms.", "run_times": ["r²SCAN and HSE06 on the channel's crystal in our DFT code (8 atoms): 91 s on 16 vCPUs (AMD EPYC).", "melt, quench and vibrations of the glass with PET-MAD, 6 runs (99 atoms): 1,401 to 1,451 s each on 4 vCPUs (AMD EPYC).", "r²SCAN relaxation of the glass in our DFT code, 6 runs (99 atoms): 182 to 562 s each on 16 vCPUs (AMD EPYC).", "levels of the glass in our DFT code, once with HSE06 and twice with dielectric-dependent PBE0, 6 runs (99 atoms): 435 to 839 s each on 16 vCPUs (AMD EPYC, Intel Xeon).", "melt and quench of the insulator on the channel with PET-MAD, 10 runs (241 atoms): 654 to 1,699 s each on 16 vCPUs (AMD EPYC, Intel Xeon).", "r²SCAN relaxation of the stack in our DFT code, 10 runs (241 atoms): 310 to 653 s each on 16 vCPUs (AMD EPYC, Intel Xeon)."]}